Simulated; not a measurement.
{"material": "amorphous As₂₅Te₄₉Se₂₆", "nominal_atomic_percent": {"As": 25.0, "Se": 26.0, "Te": 49.0}, "how_its_cells_were_made": "A learned potential (a NEP) cooled 6 melts of about 100 atoms (starting temperature 1200 K) at 0.7 K/ps, under 0.3 GPa, and another, PET-MAD, annealed them. VASP, in r²SCAN+rVV10 without spin, then relaxed each glass's atoms and volume at 0 K. The melts were cooled under a load, which was chosen to bring six trial glasses near their measured densities. So fast a quench leaves more disorder than a real glass has, and the composition may really crystallise or unmix.", "cell": "Number 6 of 6. One cell's values scatter about the glass's.", "atoms_in_the_cell": {"As": 26, "Se": 27, "Te": 51}, "structure": {"method": "A learned potential's quench, last relaxed in r²SCAN+rVV10 by our DFT code.", "cubic_cell_side_angstrom": 15.059, "positions_angstrom": {"As": [[6.09, 8.66, 10.26], [12.5, 13.94, 13.31], [3.03, 10.97, 12.65], [9.64, 6.68, 10.1], [10.78, 6.97, 14.93], [8.29, 3.62, 13.3], [7.87, 6.03, 1.92], [2.23, 5.86, 14.24], [12.73, 8.25, 7.15], [11.47, 10.14, 15.04], [5.55, 1.67, 13.9], [4.37, 10.21, 9.32], [14.92, 2.15, 13.46], [9.54, 12.51, 13.4], [3.82, 7.54, 5.97], [10.03, 0.41, 6.24], [7.47, 7.02, 5.1], [13.52, 4.04, 3.02], [13.04, 14.86, 8.57], [9.35, 9.55, 12.18], [0.43, 0.15, 12.1], [12.63, 11.87, 11.79], [0.02, 9.55, 10.47], [3.51, 9.15, 0.89], [1.81, 4.11, 0.96], [11.75, 3.29, 14.59]], "Se": [[9.29, 5.98, 3.93], [9.96, 1.96, 13.73], [8.34, 14.14, 12.21], [14.58, 4.86, 0.99], [5.68, 11.62, 7.84], [6.27, 7.48, 3.08], [6.87, 2.31, 11.86], [0.65, 9.61, 8.19], [13.28, 10.24, 13.46], [14.79, 13.97, 14.07], [12.47, 0.4, 6.3], [6.86, 3.19, 0.21], [2.2, 8.98, 11.57], [12.64, 0.63, 11.7], [3.79, 6.74, 0.82], [12.44, 8.32, 1.21], [6.38, 7.13, 8.4], [8.76, 7.95, 0.85], [1.82, 2.04, 14.86], [7.92, 10.72, 13.68], [11.79, 7.66, 10.64], [14.92, 11.98, 10.96], [10.72, 4.89, 1.13], [4.67, 9.8, 13.95], [3.18, 6.91, 8.22], [9.98, 14.58, 3.99], [4.97, 11.58, 11.22]], "Te": [[8.28, 9.47, 5.97], [13.6, 0.49, 2.43], [4.18, 4.66, 12.99], [1.84, 9.04, 4.98], [0.65, 6.87, 8.07], [7.24, 1.4, 3.44], [10.3, 4.14, 10.54], [2.8, 13.25, 0.54], [1.76, 0.98, 8.86], [2.82, 3.75, 10.72], [8.24, 10.04, 9.79], [13.83, 12.35, 7.91], [4.26, 2.39, 7.56], [6.59, 14.28, 14.31], [11.96, 12.28, 1.45], [4.86, 10.55, 3.79], [0.71, 3.87, 7.49], [11.63, 4.17, 6.47], [2.73, 0.96, 4.58], [3.01, 5.45, 4.62], [1.09, 9.7, 15.02], [6.14, 0.44, 7.43], [12.8, 12.37, 5.3], [3.48, 13.99, 9.89], [5.6, 4.37, 5.87], [3.93, 11.96, 5.99], [12.55, 9.59, 4.86], [9.4, 13.3, 7.51], [3.11, 14.8, 12.49], [13.77, 6.04, 4.7], [0.21, 4.19, 11.78], [9.3, 10.64, 3.78], [5.39, 3.45, 3.26], [6.32, 4.93, 9.82], [12.34, 4.99, 12.71], [8.28, 3.61, 8.49], [15.02, 10.68, 2.28], [0.92, 7.11, 3.25], [11.89, 9.77, 9.15], [10.55, 6.69, 6.99], [1.24, 13.14, 2.86], [9.42, 13.48, 0.81], [11.1, 1.57, 2.9], [13.27, 3.73, 8.69], [5.56, 14.57, 4.79], [8.48, 7.1, 12.5], [6.98, 11.9, 2.66], [14.94, 2.17, 4.3], [1.27, 14.58, 6.44], [4.79, 14.95, 1.55], [10.69, 14.56, 9.73]]}}, "density": {"method": "The volume that VASP's r²SCAN+rVV10 gave after the learned potential's quench.", "known_error": "It was about 4% under the measured density in 32 chalcogenide glasses and films.", "g_per_cm3": 5.15}, "thermal_conductivity": {"method": "Calculated by the harmonic theory of Allen and Feldman, in r²SCAN+rVV10 without spin, by our plane-wave PAW DFT code. That relaxed the cell's atoms again at its volume, to 0.003 eV/Å, and found its force constants by perturbation theory, at 300 eV and Γ. They were interpolated to 4×4×4 wavevectors. The long-ranged forces of the Born charges are left out in this cell, where the filled and empty levels at that k-point, which may be a defect's, lie within 0.5 eV, and the levels there are smeared by 0.05 eV. A mode's diffusivity sums its couplings to the others by the heat flux, and we gave that sum's delta function a Gaussian's standard deviation of 0.29 meV, which is four spacings of the lower half of the modes. The modes have Bose–Einstein statistics, and the structure is frozen at every temperature. Anharmonicity, the long free paths of sound waves, any electrons' heat and a film's interfaces are left out.", "known_error": "It usually reads low, and it failed its check on changes. For about 35 chalcogenide glasses and films at room temperature, it gave a median of about 0.75 of the measured value, and 0.6 to 1.15 for eight in ten. Most bulk selenides read about 0.7, as did Ge₂Sb₂Te₅, the best-measured film, while one laboratory's films and two Te-rich glasses mostly read high. It followed the changes among bulk Ge–Ga–Se glasses, but among like tellurides it did worse than assuming none. Other temperatures are unchecked, and many such glasses soften or crystallise below 600 K.", "at_300_k_w_per_m_k": 0.127, "along_x_y_and_z_at_300_k_w_per_m_k": [0.123, 0.126, 0.13], "by_temperature_w_per_m_k": {"100 K": 0.12, "150 K": 0.124, "200 K": 0.125, "250 K": 0.126, "300 K": 0.127, "400 K": 0.127, "500 K": 0.127, "600 K": 0.127}}, "run_times": ["r²SCAN+rVV10 relaxation, perturbation theory and Allen–Feldman sums in our DFT code (104 atoms): 3,512 s on 16 vCPUs (AMD EPYC)."]}